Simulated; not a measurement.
{"formula": "Cu2HgO4", "space_group": "I4_1/a", "property": "quasiparticle band gap", "method": {"name": "G₀W₀ from r²SCAN with the DFT code's correction for the incomplete basis, without phonons or spin–orbit coupling, but for the values that name the coupling", "program": "The DFT code, with the basis correction from", "known_error": "In our tests on 40 compounds of Cu, G₀W₀ from r²SCAN with the basis correction and the self-energy's diagonal alone missed 26 measured band gaps by 0.3 eV on average (by 14% in the median) and by 0.8 at worst, and was too wide in 6 and too narrow in 20. It lay from 0.19 eV below to 0.78 eV above the 14 measured optical gaps, which excitons can lower, and differed from them by 7% in the median. Spin–orbit coupling was included in those tests."}, "notes": ["For the gap with spin–orbit coupling, each band edge is moved as the coupling moves it in r²SCAN.", "Coordinates of k are in the reciprocal axes of the conventional cell."], "caution": "Some of these results are doubtful; see the notes after them.", "values": {"band_gap_eV": 0.96, "gap_type": "direct, or nearly so", "valence_top_at": "Γ", "conduction_bottom_at": "Γ", "least_direct_gap_eV": 0.96, "numerical_error_eV": 0.25, "quasiparticle_weight_at_valence_top": 0.66, "quasiparticle_weight_at_conduction_bottom": 0.67, "gap_between_the_same_states_in_r²SCAN_eV": 0.51, "gap_between_the_same_states_with_bare_exchange_eV": 8.1, "band_gap_with_spin_orbit_eV": 0.95, "least_direct_gap_with_spin_orbit_eV": 0.95}, "structure": {"origin_choice": 2, "cell": {"a": 5.762, "c": 9.348}, "sites": [["Cu", "8c", 0, 0, 0], ["Hg", "4b", 0, 0.25, 0.625], ["O", "16f", 0.1367, 0.0211, 0.824]], "relaxed_in": "r²SCAN", "starting_structure": "a calculated one, made by putting other elements into a structure from the Materials Project or the Crystallography Open Database and relaxing it with the learned potential PET-OMat"}, "ground_state": {"method": "r²SCAN", "program": "dft", "energy_above_hull_meV_per_atom": 0, "band_gap_eV": 0.46, "band_gap_with_spin_orbit_eV": 0.44, "magnetic_order": "none"}, "notes_on_the_results": {"notes": ["Other k-points, in another valley or along a flat band, lie so near an edge in energy that whether the gap is direct is too close to tell. Taken at face value, the conduction band is about as high at a point near k = (0, 0, 0.4) as at Γ.", "In r²SCAN the conduction-band bottom is at a point near k = (0, 0, 0.5), where G₀W₀'s band is too near its own bottom to tell which is lower.", "In r²SCAN, G₀W₀'s two edge states lie 0.06 eV farther apart than r²SCAN's own band edges.", "On 64 k-points, with the screening and the empty bands cut off at 100 eV, G₀W₀'s gap is an unconverged 1.09 eV between the final edge states. Extrapolating the mesh, from 32 and 64 points, changes that by 0.00 eV. The DFT code's own correction for the incomplete basis, taken from two further runs on that finer mesh, one without it and one with it and with the program's own choice of bands and screening cutoff, changes it by −0.12 eV. The numerical error is about ±0.25 eV, mostly from the basis. The basis's share of that error isn't measured for this crystal, but is taken as 40% of the correction, and at least 0.25 eV.", "The compact d levels of Cu and Hg converge very slowly with the basis in GW, so where they form a band edge, the gap rests on the DFT code's correction for that basis, and may be off by a few tenths of an eV. Its accuracy isn't established for Hg, where the error may be larger.", "Spin–orbit coupling changes r²SCAN's gap by under 0.02 eV.", "As is usual, this G₀W₀ takes only the self-energy's diagonal, and linearises the quasiparticle equation. The weights Z are from the runs without the basis correction.", "The DFT code gives the quasiparticle levels and their correction for the basis, and our own scripts extrapolate them in k-points and interpolate them onto a denser mesh of k-points.", "The remaining notes are on the crystal's structure and ground state.", "Learned potentials relaxed some other structures of this formula and put them higher, and DFT didn't calculate them, so one may still be lower."]}, "run_times": {"this_property": ["G₀W₀@r²SCAN quasiparticle energies with their ground state (14 atoms, 32 k-points, 434 bands, 100 eV screening cutoff): 20 s on 4 vCPUs (AMD EPYC).", "G₀W₀@r²SCAN quasiparticle energies with their ground state (14 atoms, 4×4×4 k-mesh, 434 bands, 100 eV screening cutoff): 20 s on 16 vCPUs (AMD EPYC).", "r²SCAN single point with band energies (14 atoms, 144 k-points, bands at 10 k-points): 14 s on 4 vCPUs (Intel Xeon Platinum 8259CL).", "G₀W₀@r²SCAN quasiparticle energies without the basis correction, with their ground state (14 atoms, 4×4×4 k-mesh, 434 bands, 100 eV screening cutoff): 52 s on 4 vCPUs (AMD EPYC).", "G₀W₀@r²SCAN quasiparticle energies with the basis correction, with their ground state (14 atoms, 4×4×4 k-mesh, 319 bands, 100 eV screening cutoff): 66 s on 4 vCPUs (AMD EPYC).", "r²SCAN+SOC single point with band energies (14 atoms, 5×5×5 k-mesh, with a search for the band edges over many further k-points): 12 s on 16 vCPUs (AMD EPYC).", "Together these used 19 vCPU-minutes."]}}